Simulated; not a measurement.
{"formula": "LuNiGa4", "space_group": "Cmcm", "property": "electric field gradients and quadrupole couplings", "method": {"name": "r²SCAN", "program": "our DFT code", "known_error": "In our tests on 74 crystals, 83 quadrupole couplings of various elements lay typically 10% from the measured ones, and within 25% four times in five, though small ones can be far off."}, "notes": ["The gradients are for atoms at rest. Vzz is the tensor's principal value of largest size. A coupling is the size of eQVzz/h, for the isotope's tabulated quadrupole moment Q (Stone, IAEA, INDC(NDS)-0833, 2021). A site's number counts its element's sites in the structure's order.", "Spin–orbit coupling is left out, which can move the gradients at and beside Lu. In our tests it moved some heavy elements' by next to nothing, and Bi's in Bi₂Se₃ by over half.", "The gradient at Ni is less sure than the known error says. In our repeats of gradients over 0.3 × 10²¹ V/m² that passed our other checks, our DFT code's and VASP's sizes differed by over a quarter at 17 of 48 sites of Ni and 12 of 44 of Ir, against 4% of all others."], "caution": "Some of these results are doubtful; see the notes after them.", "structure": {"cell": {"a": 4.008, "b": 14.889, "c": 6.552}, "sites": [["Lu", "4c", 0, 0.378, 0.25], ["Ni", "4c", 0, 0.7249, 0.25], ["Ga", "4a", 0, 0, 0], ["Ga", "4c", 0, 0.5687, 0.25], ["Ga", "8f", 0, 0.1843, 0.0513]], "relaxed_in": "r²SCAN", "starting_structure": "a calculated one from the Materials Project"}, "values": {"sites": {"Lu": {"Vzz_1e21_V_per_m2": 12.4, "asymmetry": 0.33, "isotope": "175Lu", "quadrupole_coupling_size_MHz": 1043, "highest_NQR_line_MHz": 221}, "Ni": {"Vzz_1e21_V_per_m2": -1.7, "asymmetry": 0.48, "isotope": "61Ni", "quadrupole_coupling_size_MHz": 6.66, "highest_NQR_line_MHz": 3.46}, "Ga1": {"Vzz_1e21_V_per_m2": 4.94, "asymmetry": 0.93, "Vzz_axis": "at 65° to its shortest bond (to Ga)", "isotope": "69Ga", "quadrupole_coupling_size_MHz": 20.4, "highest_NQR_line_MHz": 11.6}, "Ga2": {"Vzz_1e21_V_per_m2": -10.9, "asymmetry": 0.04, "Vzz_axis": "along b (towards a neighbouring Ni)", "isotope": "69Ga", "quadrupole_coupling_size_MHz": 45.1, "highest_NQR_line_MHz": 22.5}, "Ga3": {"Vzz_1e21_V_per_m2": 6.04, "asymmetry": 0.68, "Vzz_axis": "at 49° to its shortest bond (to Ni)", "isotope": "69Ga", "quadrupole_coupling_size_MHz": 25.0, "highest_NQR_line_MHz": 13.4}}}, "ground_state": {"method": "r²SCAN", "program": "our DFT code", "energy_above_hull_meV_per_atom": 0, "magnetic_order": "none"}, "notes_on_the_results": {"notes": ["By Löwdin's projections, Ga1's p orbital along the axis of Vzz holds 0.60 electrons, and the two across it 0.73 each on average; Ga2's p orbital along the axis of Vzz holds 0.84 electrons, and the two across it 0.63 each on average; Ga3's p orbital along the axis of Vzz holds 0.68 electrons, and the two across it 0.81 each on average. These counts move charge from anions to cations, so they compare only between sites with like neighbours, and to about 0.03 electron. In our tests such counts followed large changes of a gradient, but not always those of about 10%.", "At Lu and Ni, a coarser mesh of k-points may change the gradient by up to a quarter, or by 0.04 × 10²¹ V/m² where it is small.", "Where the asymmetry is near 1, Vzz's sign and axis say little."]}, "run_times": {"this_property": ["Our DFT code, r²SCAN single point with electric field gradients, 2 runs (12 atoms): 20 s (1,080 k-points) and 20 s (480 k-points) on 16 vCPUs (AMD EPYC).", "Our DFT code, r²SCAN single point (12 atoms, 480 k-points): 23 s on 16 vCPUs (AMD EPYC).", "Together these used 17 vCPU-minutes."]}}